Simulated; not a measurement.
{"formula": "CrVO3", "space_group": "P1", "property": "Bader charges", "method": {"name": "r²SCAN+U (U = 1 eV on Cr and 1 eV on V), with Bader's analysis of the density", "program": "our DFT code", "known_error": "In our tests on over 100 crystals, our DFT code's and VASP's mean charges of an element differed by 0.01 e in the median, and by about 0.3 e at most, in perchlorates, where our DFT code's match a calculation with all the electrons."}, "notes": ["A Bader charge is not an oxidation state: in a salt it's usually smaller, and in an alloy it also counts how the atoms share the space.", "Our own script averages the atoms' charges, and gives any maximum of the density on a bond between two like atoms of a non-metal or metalloid to those atoms.", "The remaining notes are on the crystal's structure and ground state.", "In our tests on oxides, the gap in r²SCAN with a U missed measured ones by 0.5 eV on average, and was about as often too wide as too narrow.", "r²SCAN+U can choose the wrong magnetic order, or give one to a crystal that really has none."], "caution": "The crystal's structure or ground state is in some doubt; see the notes after the results.", "structure": {"cell": {"a": 4.998, "b": 5.43, "c": 8.666, "alpha": 105.92, "beta": 89.84, "gamma": 117.39}, "sites": [["Cr", "1a", 0, 0, 0], ["Cr", "1a", 0.2072, 0.4166, 0.4], ["Cr", "1a", 0.5018, 1.0027, 0.4942], ["Cr", "1a", 0.7502, 0.5003, 0.2478], ["V", "1a", 0.251, 0.5072, 0.747], ["V", "1a", 0.4518, 0.9057, 0.1492], ["V", "1a", 0.7024, 0.403, 0.8987], ["V", "1a", 0.9526, 0.9077, 0.6488], ["O", "1a", 0.002, 0.7077, 0.1034], ["O", "1a", 0.0107, 0.708, 0.7989], ["O", "1a", 0.0498, 0.7064, 0.4478], ["O", "1a", 0.4086, 0.208, 0.6962], ["O", "1a", 0.448, 0.2085, 0.0476], ["O", "1a", 0.4516, 0.2104, 0.3517], ["O", "1a", 0.5103, 0.7146, 0.6011], ["O", "1a", 0.506, 0.7042, 0.2962], ["O", "1a", 0.5509, 0.712, 0.9487], ["O", "1a", 0.911, 0.2105, 0.2003], ["O", "1a", 0.9537, 0.2051, 0.8544], ["O", "1a", 0.9485, 0.2087, 0.543]], "relaxed_in": "r²SCAN+U (U = 1 eV on Cr and 1 eV on V)", "starting_structure": "a calculated one from the Materials Project"}, "values": {"mean_charges_e": {"Cr": 1.86, "V": 1.95, "O": -1.27}, "mean_basin_volumes_Å3": {"Cr": 7.7, "V": 7.8, "O": 11.4}}, "ground_state": {"method": "r²SCAN+U", "program": "our DFT code", "energy_above_hull_meV_per_atom": 9, "magnetic_order": "antiferromagnetic", "kind_of_order_is_decided_in_this_method": false}, "notes_on_the_results": {"notes": ["The remaining notes are on the crystal's structure and ground state.", "The magnetic order is undecided, since the lowest states are too close to rank with confidence.", "The gap depends on the order: in r²SCAN+U and on the same k-points, another state, with a net moment of 0.5 μB per formula unit, has a gap that is 0.16 eV wider."]}, "run_times": {"this_property": ["Our DFT code, r²SCAN+U single point with Bader charges (40 atoms, 128 k-points, spin-polarised): 12 min on 16 vCPUs (Intel Xeon)."]}}